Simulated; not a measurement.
{"formula": "RbNa2NbBr8", "space_group": "P-1", "property": "Bader charges", "method": {"name": "r²SCAN+rVV10, with Bader's analysis of the density", "program": "our DFT code", "known_error": "In our tests on over 100 crystals, our DFT code's and VASP's mean charges of an element differed by 0.01 e in the median, and by about 0.3 e at most, in perchlorates, where our DFT code's match a calculation with all the electrons."}, "notes": ["Sites are numbered by element in the order of the structure's list, and are given only where an element's atoms differ by 0.05 e or more.", "A Bader charge is not an oxidation state: in a salt it's usually smaller, and in an alloy it also counts how the atoms share the space.", "Our own script averages the atoms' charges, and gives any maximum of the density on a bond between two like atoms of a non-metal or metalloid to those atoms."], "caution": "The crystal's structure or ground state is in some doubt; see the notes after the results.", "structure": {"cell": {"a": 6.11, "b": 7.64, "c": 9.992, "alpha": 64.47, "beta": 78.36, "gamma": 83.18}, "sites": [["Rb", "1a", 0, 0, 0], ["Na", "2i", 0.4531, 0.4532, 0.1984], ["Nb", "1g", 0, 0.5, 0.5], ["Br", "2i", 0.099, 0.489, 0.7425], ["Br", "2i", 0.2491, 0.2032, 0.5187], ["Br", "2i", 0.3104, 0.7221, 0.3441], ["Br", "2i", 0.4756, 0.2042, 0.0659]], "relaxed_in": "r²SCAN+rVV10", "starting_structure": "a calculated one from the Alexandria database"}, "values": {"mean_charges_e": {"Rb": 0.88, "Na": 0.87, "Nb": 2.17, "Br": -0.6}, "charges_of_unlike_sites_e": {"Br1": -0.59, "Br2": -0.51, "Br3": -0.48, "Br4": -0.82}, "mean_basin_volumes_Å3": {"Rb": 30.6, "Na": 9.9, "Nb": 12.1, "Br": 40.5}}, "ground_state": {"method": "r²SCAN+rVV10", "program": "our DFT code", "energy_above_hull_meV_per_atom": 110, "magnetic_order": "none"}, "notes_on_the_results": {"notes": ["The basins leave out 6% of the cell, where the density is under 0.001 electrons per bohr³.", "The remaining notes are on the crystal's structure and ground state.", "At its size, the gap in r²SCAN+rVV10 is typically 20 to 40% too narrow, by our tests, and can be under half the real one."]}, "run_times": {"this_property": ["Our DFT code, r²SCAN+rVV10 single point with Bader charges (12 atoms, 112 k-points): 10 s on 16 vCPUs (AMD EPYC)."]}}